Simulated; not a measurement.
{"formula": "AgPS", "space_group": "Pnma", "property": "point defect", "of": {"defect": "Ag vacancy"}, "method": {"name": "HSE06 supercell at one k-point, with the atoms held where r²SCAN left them after a search in PBEsol, and corrected for its size", "program": "VASP 6.6.1, with our DFT code for the band gap and the permittivities, and pydefect 0.10.1 for the correction"}, "notes": ["A shallow level's depth isn't the hybrid's own, since the model takes its mass and permittivity from the study in r²SCAN.", "The remaining notes are on the crystal's structure and ground state.", "r²SCAN puts Cu's and Ag's filled d levels too high, so such a compound's gap is typically 0.6 to 1.1 eV too narrow, and can close."], "caution": "Some of these results are doubtful; see the notes after them.", "values": {"host_band_gap_eV": 0.89, "stable_charges": [0, -1], "transition_levels": [{"charges": "0/-1", "above_valence_band_eV": 0.05, "below_conduction_band_eV": 0.84, "kind": "shallow acceptor"}]}, "structure": {"cell": {"a": 11.992, "b": 3.541, "c": 5.878}, "sites": [["Ag", "4c", 0.1468, 0.25, 0.0913], ["P", "4c", 0.0013, 0.25, 0.3739], ["S", "4c", 0.3428, 0.25, 0.2666]], "relaxed_in": "r²SCAN", "starting_structure": "a calculated one from the Alexandria database"}, "ground_state": {"method": "r²SCAN", "program": "our DFT code", "energy_above_hull_meV_per_atom": 35, "magnetic_order": "none"}, "notes_on_the_results": {"notes": ["Charges from +3 to −1 were calculated, in a supercell of 72 atoms whose images lie 11.8 Å apart. There, at one mean-value k-point, away from Γ, VASP relaxed eleven defect structures with PBEsol, and then, with r²SCAN, the best at each charge that the defect held. A relaxation stops, often at its first step in the second functional, once it is predicted to gain under 4 meV more in the first or 8 meV in the second, and that gain is counted. One that runs out of steps may have up to 50 meV left. The size correction (after Kumagai and Oba) uses a static permittivity of 9.6 to 10.6 by axis, from our DFT code's perturbation theory with r²SCAN. That functional gives this crystal a direct gap of only 0.49 eV, so the permittivity is a rough one, from a coarse k-mesh that avoids the points of high symmetry.", "VASP then ran HSE06 on two of the defect's structures and on the perfect cell, with the atoms held. Those are the states that were stable in r²SCAN or might become so, and the hybrid hasn't tested any other charge. The valence-band top is the perfect cell's highest level, moved by r²SCAN's step from its k-point to the true top, and the gap of 0.9 eV is HSE06's by our DFT code.", "As the Fermi level rises through the gap, the defect's charge goes from 0 to −1. (0/−1) is shallow: no deeper state of its hole was found, and a hydrogen-like model with a calculated band mass of 0.38 free-electron masses binds it by roughly 0.05 eV. No positive state was found to be stable in the gap.", "Counting from the valence-band top, the study from r²SCAN's energies, in the same gap, has (0/−1) shallow, about 0.05 eV from the valence-band top by a hydrogen-like model.", "At a charge of −1, its nearest P (at first 2.41 Å away) moves about 0.1 Å inwards, and its 3 nearest S (at first 2.57 to 2.61 Å away) move about 0.15 Å inwards.", "In HSE06 some of the charge is in a band at a charge of 0, so that state is left out.", "These further numbers aren't settled. A state at a charge of 0 isn't counted, since some of the charge is in a band. If it is counted, then by HSE06's own states, at 0 and −1, (0/−1) lies 0.14 eV inside the valence band. The energy of so spread a hole depends on the cell. At its one k-point, the perfect crystal's highest filled level lies 0.44 eV below the valence-band top, and the hole gains up to 0.09 eV by exchange with itself."], "on_the_method": {"known_error": "This sort of defect wasn't checked systematically, but donors' levels deeper than 0.1 eV were 0.3 eV from measured ones on average, and anion vacancies' 0.5 eV."}}, "run_times": {"this_property": ["Our DFT code, r²SCAN single point (12 atoms, 48 k-points): 8 s on 4 vCPUs (AMD EPYC).", "Our DFT code, HSE06 single point with band energies (12 atoms, 64 k-points, bands at 1 k-point): 65 s on 16 vCPUs (AMD EPYC).", "Our DFT code, HSE06 single point (12 atoms, 64 k-points): 46 s on 16 vCPUs (AMD EPYC).", "Our DFT code, r²SCAN single point with band energies (12 atoms, 120 k-points, bands at 4 k-points): 10 s on 4 vCPUs (AMD EPYC).", "Our DFT code, r²SCAN DFPT permittivity and Born charges with their ground state (12 atoms, 30 k-points): 1.8 min on 16 vCPUs (AMD EPYC).", "Our DFT code, r²SCAN DFPT Γ-point phonons with their ground state (12 atoms, 30 k-points): 6.3 min on 16 vCPUs (AMD EPYC).", "pydefect, finite-size charge corrections, 11 runs: 2 to 3 s each on 4 vCPUs (AMD EPYC), summing to 28 s.", "Its runs, timed or not, include those on the perfect crystal, and the semilocal search for the defect's structures."]}}